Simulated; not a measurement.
{"formula": "InPS4", "space_group": "I-4", "property": "point defect", "of": {"defect": "S on In's site"}, "method": {"name": "r²SCAN supercell at one k-point, searched from several starting structures in PBEsol, corrected for its size, and set against HSE06's band edges", "program": "VASP 6.6.1, with our DFT code for the band edges and the permittivity, and pydefect 0.10.1 for the correction", "known_error": "This sort of defect wasn't checked systematically, but donors' levels deeper than 0.1 eV were 0.4 eV from measured ones on average, and anion vacancies' 0.6 eV, and localised holes were up to 0.8 eV too deep; formation energies were 0.5 eV off for Schottky and Frenkel pairs, nearly all in halides, and a like calculation of neutral oxygen vacancies was 0.8 eV off."}, "notes": ["The remaining notes are on the crystal's structure and ground state.", "The gap in r²SCAN is typically 20 to 30% too narrow, by our tests."], "caution": "Some of these results are doubtful; see the notes after them.", "structure": {"cell": {"a": 5.757, "c": 9.043}, "sites": [["In", "2a", 0, 0, 0], ["P", "2c", 0, 0.5, 0.25], ["S", "8g", 0.1953, 0.2688, 0.3693]], "relaxed_in": "r²SCAN", "starting_structure": "a measured one from the Crystallography Open Database"}, "values": {"host_band_gap_eV": 3.5, "stable_charges": [3, 2, 1, 0, -1], "transition_levels": [{"charges": "+3/+2", "above_valence_band_eV": 0.0, "below_conduction_band_eV": 3.5}, {"charges": "+2/+1", "above_valence_band_eV": 0.26, "below_conduction_band_eV": 3.24}, {"charges": "+1/0", "above_valence_band_eV": null, "below_conduction_band_eV": null}, {"charges": "0/-1", "above_valence_band_eV": 1.36, "below_conduction_band_eV": 2.14, "kind": "hole localised at the defect"}], "formation_energy_with_fermi_level_at_valence_band_top_eV": {"+3": 0.65, "+2": 0.65, "+1": 0.91, "0": 1.58, "-1": 2.94}, "formation_energy_with_fermi_level_in_mid_gap_eV": 1.19, "growth_for_these_energies": {"favours_the_defect": "most", "chemical_potentials_from_elements_at_0_K_eV": {"S": 0.0, "In": -2.04}, "in_equilibrium_with": ["elemental S", "solid In₄(P₂S₆)₃ from the Materials Project"]}, "opposite_growth": {"chemical_potentials_from_elements_at_0_K_eV": {"S": -0.09, "In": -1.79}, "in_equilibrium_with": ["solid In₂S₃ from the Materials Project", "solid In₄(P₂S₆)₃ from the Materials Project"], "adds_to_formation_energy_eV": 0.34}, "unpaired_electrons": {"+3": 0, "+2": 1, "+1": 0, "0": 1, "-1": 0}, "capture_of_a_carrier": {"charge_before": 0, "captures": "electron", "zero_phonon_line_eV": 2.14, "relaxation_energy_eV": 0.71, "mean_phonon_energy_meV": null, "huang_rhys_factor": null, "classical_barrier_to_nonradiative_capture_eV": null, "emission_peak_if_radiative_eV": 1.43, "emission_width_at_300_K_eV": null}}, "ground_state": {"method": "r²SCAN", "program": "our DFT code", "energy_above_hull_meV_per_atom": 0, "magnetic_order": "none"}, "notes_on_the_results": {"notes": ["Charges from +3 to −1 were calculated, in a supercell of 48 atoms whose images lie 11.5 Å apart. There, at one mean-value k-point, away from Γ, VASP relaxed a range of defect structures with PBEsol, and then, with r²SCAN, the best at each charge that the defect held. A relaxation stops, often at its first step in the second functional, once it is predicted to gain under 4 meV more in the first or 8 meV in the second, and that gain is counted. One that runs out of steps may have up to 50 meV left. The size correction (after Kumagai and Oba) uses a static permittivity of 7.6 to 10.1 by axis.", "Aligned by the mean electrostatic potential, HSE06's valence-band top lies 0.42 eV below r²SCAN's, and its conduction-band bottom 0.18 eV above r²SCAN's, whose gap is 2.89 eV with the supercell's settings. Unless it is said below, a deep level stays put while those edges move, so its depth changes by that edge's shift.", "The level (+1/0) isn't settled, since if the localised hole comes out too deep, it comes out too near the valence band. The crossing (+1/−1) doesn't depend on that, and lies 1.02 eV above the valence-band top. At the level (0/−1) the hole is localised on a single S (one with 1 In and 1 P neighbours). Its energy is taken from the orbital that it empties, in the distorted cell with that orbital filled, since r²SCAN would spread it out, and moves with the valence-band top from r²SCAN to HSE06.", "At a charge of +3, it has 3 S at 2.09 to 2.13 Å, where In had 4 S at 2.50 Å (of which 1 S is now 3.22 Å away), and one S atom has moved 0.8 Å off its site, and two S have formed a bond of 2.13 Å. At a charge of +2, with one unpaired electron and 73% of the atoms' spin on two S, it has 2 S at 2.04 to 2.11 Å, where In had 4 S at 2.50 Å (of which 2 S are now 2.99 to 3.16 Å away), and lies 0.5 Å off the site, and 3 S atoms have moved 0.6 to 0.8 Å off their sites, and two S have formed a bond of 2.15 Å. At a charge of +1, it has 3 S at 2.08 to 2.15 Å, where In had 4 S at 2.50 Å (of which 1 S is now 3.39 Å away), and 2 S atoms have moved 0.7 to 0.8 Å away from the defect's site. At a charge of −1, it has 2 S at 2.00 to 2.16 Å, where In had 4 S at 2.50 Å (of which 2 S are now 3.08 to 3.89 Å away), and lies 1.0 Å off the site, and 4 S atoms have moved 0.6 to 0.7 Å off their sites. At a charge of 0 the defect has the localised hole. 58% of its orbital is on one S, with 28% in all on two more S nearby. The first S's bond to P, of 2.01 Å, hardly changes, and its bond to In, of 2.69 Å, lengthens by 1.02 Å. The angle between those two bonds closes from 81° to 72°.", "At a charge of 0 the defect can capture an electron from the conduction-band bottom, which frees 2.14 eV. The atoms then move, and give 0.71 eV to phonons, so the emission peaks at 1.43 eV. Of that relaxation, 0.19 eV is the correction for the cell's size, mostly for the ions' polarisation beyond it. The motion and its forces are only those within the cell. By the forces that set off that motion, the phonons' mean energy is 36 meV, and so the Huang–Rhys factor is 20. That makes the band 0.38 eV wide at half its height in the cold, and 0.48 eV at 300 K. The two states' parabolas cross 0.72 eV up, which is the classical barrier to capture without light. The atoms can also come to rest in another structure, as the check of that charge shows, and the energy that they give to phonons includes the further fall from there. Any error in HSE06's gap passes into these energies. One pair of parabolas doesn't describe a move with two such ends, so the phonons' energy, the Huang–Rhys factor, the width and the barrier can't be trusted. The electron is taken from its band's edge, though by this method it first traps itself in this crystal, by 0.51 eV, which would lower the zero-phonon line by as much. In our tests in GaN, this method's emission peaks were 0.15 to 0.9 eV too low.", "That near the valence-band top, and at so high a charge, (+3/+2) and (+2/+1) may not lie in the gap at all, given the error of the correction for the cell's size. Its structures include those of a second search, for the crystal's doping limits, which chooses its own starting structures and charges. As a check, the structure that traps the hole was relaxed in r²SCAN without it, at a charge of −1. It ended in another structure, 0.09 eV above the state that is counted, or 0.12 eV above it with the size correction.", "These numbers aren't settled, and are only for information. Counted from the valence-band top, the runs put the level (+1/0) at 0.68 eV.", "With the Fermi level less than 0.56 eV below the conduction-band bottom its energy is below zero, so it would form until it had pushed the Fermi level back.", "The size correction reaches 1.6 eV, so the energy at a charge of +3 is less sure. The level (+3/+2) lies inside r²SCAN's own valence band, and would leave the gap if it moved with that edge to HSE06's. The level (+2/+1) lies inside r²SCAN's own valence band, and would leave the gap if it moved with that edge to HSE06's. Only the nearest neighbours are listed, so longer bonds may be left out. HSE06 often makes so wide a gap too narrow, by a few tenths of an eV or, in the widest, by over 2 eV, so levels may lie further from one edge or both than is given, and one just inside the true gap may be missed. The edges' error also passes into the formation energies of charged states, and of those with a shallow or localised carrier.", "The remaining notes are on the crystal's structure and ground state.", "Learned potentials relaxed some other structures of this formula and put them higher, and DFT didn't calculate them, so one may still be lower."]}, "run_times": {"this_property": ["Our DFT code, r²SCAN single point (6 atoms, 4×4×4 k-mesh): 6 s on 4 vCPUs (AMD EPYC).", "Our DFT code, HSE06 single point with band energies (6 atoms, 4×4×4 k-mesh, bands at 1 k-point): 15 s on 16 vCPUs (AMD EPYC).", "Our DFT code, r²SCAN single point with band energies (6 atoms, 5×5×5 k-mesh, bands at 4 k-points): 7 s on 4 vCPUs (AMD EPYC).", "Our DFT code, r²SCAN DFPT Γ-point phonons, permittivity and Born charges with their ground state (6 atoms, 5×5×5 k-mesh, further k-points of its own for the field's response): 17 s on 16 vCPUs (AMD EPYC).", "pydefect, finite-size charge corrections, 24 runs: 2 to 3 s each on 4 vCPUs (AMD EPYC), summing to 52 s.", "A calculation may also rest on runs that weren't added for it.", "Its runs, timed or not, include those on the perfect crystal, and any on an element, but not those behind its hull of competing phases."]}}